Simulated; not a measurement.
{"formula": "KNaSc2Cl8", "space_group": "P2/m", "property": "effective masses", "method": {"name": "r²SCAN+rVV10 without spin–orbit coupling or phonons, as the bare bands' conductivity masses, averaged over each edge's carriers at 300 K", "program": "The DFT code and BoltzTraP2 26.3.1"}, "notes": ["A carrier's mass is the harmonic mean over directions.", "The distance to the next band is the least at one k-point, among the states within 0.1 eV of the edge.", "Values are capped at 50 mₑ. A heavier mass is only rough, and the interpolation's noise can make it far too light.", "The remaining notes are on the crystal's structure and ground state.", "The gap of a halide in r²SCAN+rVV10 is typically 25 to 35% too narrow, by our tests."], "caution": "Some of these results are doubtful; see the notes after them.", "structure": {"cell": {"a": 6.141, "b": 7.68, "c": 6.658, "beta": 92.22}, "sites": [["K", "1a", 0, 0, 0], ["Na", "1b", 0, 0.5, 0], ["Sc", "2l", 0.5, 0.2546, 0.5], ["Cl", "2m", 0.275, 0, 0.6258], ["Cl", "2n", 0.2681, 0.5, 0.6379], ["Cl", "4o", 0.281, 0.2667, 0.1902]], "relaxed_in": "r²SCAN+rVV10", "starting_structure": "a calculated one from the Alexandria database"}, "values": {"electron_mass_mₑ": 2.5, "electron_masses_by_direction_mₑ": {"along b": 0.85, "at 36° from a": "over 50", "at 36° from the normal to the ab plane": "over 50"}, "electron_density_of_states_mass_mₑ": 8.2, "effective_density_of_conduction_states_at_300_K_per_cm3": 5.9e+20, "conduction_bottom_at": "Γ", "distance_to_the_next_conduction_band_eV": 0.45, "hole_mass_mₑ": 6.0, "hole_masses_by_direction_mₑ": {"along b": 3.2, "at 26° from the normal to the ab plane": 7.1, "at 26° from a": 22}, "hole_density_of_states_mass_mₑ": 13, "effective_density_of_valence_states_at_300_K_per_cm3": 1.2e+21, "valence_top_at": "Γ", "distance_to_the_next_valence_band_eV": 0.0}, "ground_state": {"method": "r²SCAN+rVV10", "program": "dft", "energy_above_hull_meV_per_atom": 61, "magnetic_order": "none"}, "notes_on_the_results": {"notes": ["Electrons, whose edge lies at Γ: 0.85 mₑ along b, 77 at 36° from a and 510 at 36° from the normal to the ab plane, with a harmonic mean of 2.53. Their density-of-states mass, with all bands and valleys, is 8.19 mₑ. At the edge's own wavevector, the next band lies 0.58 eV higher. Among the states within 0.1 eV of the edge, that vertical distance falls to about 0.45 eV."], "on_the_method": {"known_error": "We have no test on bands as narrow as its holes', whose masses depend strongly on the functional, and whose real carriers often hop as small polarons, while in our tests the electrons' masses of 12 semiconductors were 8% off HSE06's."}}, "run_times": {"this_property": ["r²SCAN+rVV10 single point with band energies, 5 runs (12 atoms, 36 k-points): from 13 s (bands at 55 k-points) to 28 s (bands at 285 k-points) on 16 vCPUs, summing to 96 s.", "r²SCAN+rVV10 single point with band energies (12 atoms, 36 k-points, bands at 1 k-point): 9 s on 4 vCPUs (AMD EPYC).", "BoltzTraP2, band interpolation and Boltzmann transport (12 atoms, 8 bands, 567 irreducible k-points): 5 s on 4 vCPUs (AMD EPYC).", "Together these used 27 vCPU-minutes."]}}